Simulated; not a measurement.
{"formula": "CaAg5In2", "space_group": "Immm", "property": "optical response and colour of a metal", "method": {"name": "r²SCAN", "program": "dft", "known_error": "In our tests on 21 metals, its reflectance near 633 nm missed the measured one by 4 percentage points in the median, but by 19 to 28 in copper, TiN and AuAl₂, and in an earlier test by 38 in VN."}, "notes": ["The spectrum is that of independent particles, without local fields or spin–orbit coupling. The free electrons' damping isn't calculated, but taken as 0.1 eV. The transitions between bands are smeared by 0.1 eV, and their lifetimes, which would smooth peaks and dips, are left out.", "A reflectance is a flat surface's at normal incidence, and the colour is that of its mirror reflection in daylight. They and ε are means over polarisations. The film is free-standing and has that mean ε, and the sunlight is AM1.5G. The sphere is far smaller than the wavelength, and a value for a range is a mean over photon energy.", "r²SCAN puts the filled d bands of Ag too high, so any transitions from them begin too low, in a true metal by some tenths of an eV.", "The lowest plasmon is taken as the first energy at which ε₁ rises through zero with an ε₂ under 2, or under 5 if that zero is sharp. The strongest peak of energy loss can lie far higher. Over 8 eV ε₁ often grazes zero, so the plasmon can be many eV wide, and another zero could have counted. Its energy hasn't been tested against measurement."], "structure": {"cell": {"a": 3.883, "b": 7.768, "c": 11.531}, "sites": [["Ca", "2a", 0, 0, 0], ["Ag", "2d", 0.5, 0, 0.5], ["Ag", "8l", 0, 0.1946, 0.3759], ["In", "4j", 0.5, 0, 0.2436]], "relaxed_in": "r²SCAN", "starting_structure": "a calculated one from the Alexandria database"}, "values": {"unscreened_plasma_energy_of_free_electrons_eV": 5.98, "least_unscreened_plasma_energy_over_polarisations_eV": 5.8, "polarisation_of_plasmon_and_onset": "none, as they are those of the mean ε", "lowest_plasmon_eV": 8.06, "interband_onset_eV": null, "reflectance_percent": {"450 nm": 61, "550 nm": 78, "633 nm": 81, "650 nm": 82}, "permittivity_at_633_nm": {"ε1": -17, "ε2": 9.4}, "interband_ε2": {"0.5 eV": 77, "0.75 eV": 38, "1 eV": 37, "1.25 eV": 28, "1.5 eV": 21, "2 eV": 8.4, "3 eV": 6.0, "5 eV": 3.8}, "plasmonic_quality_−ε1/ε2_at_633_nm": 1.8, "colour_CIELAB": {"L*": 90, "a*": -1, "b*": 12, "C*": 12}, "sunlight_absorbed_by_an_opaque_piece_percent": 23, "daylight_through_a_10_nm_film_percent": 40, "width_of_hyperbolic_range_eV": 0.0, "absorption_of_a_small_sphere_in_water_um2_per_um3": {"400 to 700 nm": 27, "700 to 1350 nm": 2.9}, "mean_interband_ε2_from_800_to_2500_nm": 36}, "ground_state": {"method": "r²SCAN", "program": "dft", "energy_above_hull_meV_per_atom": 96, "magnetic_order": "none"}, "notes_on_the_results": {"notes": ["The free electrons' plasma energy is 5.98 eV (5.8 along a, 6.3 along b and 5.8 along c). With the transitions between bands, the lowest plasmon lies at 8.06 eV, where the mean ε₁ rises through zero and ε₂, with the free electrons' part, is 1.7. By axis, the lowest plasmons are: 7.59 eV along a, none under 8 eV along b and none under 8 eV along c.", "The mean ε₂ of the transitions between bands is already over 1 at 0.3 eV, the lowest energy that is looked at, so no onset is given. A clear window, in which it stays under 1 just above the plasmon, is looked for only where the plasmon lies under 5 eV.", "At 633 nm, depending on the polarisation, it reflects 80% along a, 85% along b and 78% along c, a contrast of 7 points.", "Between 0.5 and 5 eV, a small sphere of it in water absorbs with its most prominent peak at 3.46 eV, where its cross-section for each volume is 88 μm² per μm³ and ε is −2.9 + 3.0i for the polarisation that absorbs most. By 5 eV that cross-section has risen further, to 120. The sphere's plasmon needs ε₁ near −3.5 and a small ε₂.", "From 7.60 eV to 8 eV, the highest that is looked at, ε₁ is negative for one polarisation and positive for another. But to count as hyperbolic it has to be larger in size than ε₂ in both, and no such range is 0.05 eV wide. Within that stretch it comes nearest at 7.99 eV, where ε is 0.19 + 1.7i along a, −0.23 + 2.0i along b and −0.06 + 1.5i along c."]}, "run_times": {"this_property": ["r²SCAN single point with independent-particle optics (8 atoms, 400 k-points, 100-point k-mesh for the optics, 123 bands, k·p interpolation between the k-points): 61 s on 4 vCPUs (AMD EPYC)."]}}